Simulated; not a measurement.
{"formula": "Sr2YTaO6", "space_group": "P2_1/c", "property": "relaxed structure and ground state", "method": {"name": "r²SCANh", "program": "dft", "in_general": "The crystal is relaxed with density functional theory in a plane-wave PAW code, using r²SCANh, a hybrid of r²SCAN with a tenth of exact exchange, with spin. DFT starts from a learned potential's guess (PET-MAD or PET-OMat) where that lies near the starting structure, and from the starting structure too where the guess goes far. A few collinear magnetic orders are tried wherever a moment survives, and the relaxation keeps the starting symmetry unless such an order lowers it. All this is at 0 K, for perfectly ordered crystals, without zero-point energy, spin–orbit coupling, a Hubbard U or long-range dispersion forces. Here r²SCAN relaxes each crystal first and searches its magnetic orders. r²SCANh then relaxes it again on a coarser k-mesh, and its energy is corrected to the usual mesh by the change that r²SCAN shows between the two. That leaves an error of about 2 meV per atom in an insulator, and up to 20 in a metal. Where both functionals give a crystal no moments and a gap of over 0.15 eV, and r²SCAN shows that the coarser mesh displaces its structure, that is corrected in the same way."}, "values": {"volume_Å3_per_atom": 14.01, "density_g_per_cm3": 6.41, "formation_energy_eV_per_atom": -3.482, "band_gap_eV": 5.31, "least_direct_gap_eV": 5.34, "magnetic_order": "none"}, "structure": {"cell": {"a": 5.797, "b": 5.871, "c": 10.052, "beta": 125.04}, "sites": [["Sr", "4e", 0.2577, 0.0359, 0.7496], ["Y", "2a", 0, 0, 0], ["Ta", "2d", 0.5, 0, 0.5], ["O", "4e", 0.1856, 0.0236, 0.2656], ["O", "4e", 0.2671, 0.6971, 0.0405], ["O", "4e", 0.3499, 0.226, 0.0442]], "relaxed_in": "r²SCANh", "starting_structure": "a measured one from the Crystallography Open Database", "before_relaxation": {"space_group": "P2_1/c", "cell": {"a": 5.812, "b": 5.859, "c": 10.075, "beta": 125.08}, "sites": [["Sr", "4e", 0.2557, 0.0295, 0.7497], ["Y", "2a", 0, 0, 0], ["Ta", "2d", 0.5, 0, 0.5], ["O", "4e", 0.1883, 0.0196, 0.2635], ["O", "4e", 0.2658, 0.6984, 0.0384], ["O", "4e", 0.3441, 0.2259, 0.041]]}}, "measured": ["Measured at 293 K: a = 5.812 Å, b = 5.859 Å, c = 10.075 Å and β = 125.08° (Howard et al., Acta Crystallographica B, 2005; COD 2100266). The relaxed volume is 0.2% smaller. In the measured cell, the relaxed fractional coordinates put every atom within 0.04 Å of its measured place."], "notes_on_the_results": {"notes": ["Relaxed Sr₂YTaO₆: space group P2_1/c, 20 atoms in the primitive cell, 14.01 Å³ per atom, 6.41 g/cm³", "Neighbours: Sr has 8 O at 2.51 to 2.91 Å [2 more O at 3.33 to 3.34 Å]. Y has 6 O at 2.24 Å [YO₆ octahedron]. Ta has 6 O (4 at 1.99 and 2 at 2.00 Å) [TaO₆ octahedron]. O1 has 1 Ta at 1.99 Å, 1 Y at 2.24 Å and 2 Sr at 2.51 and 2.64 Å. O2 has 1 Ta at 1.99 Å, 1 Y at 2.24 Å and 3 Sr (1 at 2.53, 1 at 2.80 and 1 at 2.91 Å). O3 has 1 Ta at 2.00 Å, 1 Y at 2.24 Å and 3 Sr (1 at 2.53, 1 at 2.79 and 1 at 2.91 Å). The shortest Sr–Y distance is 3.41 Å and Sr–Ta 3.42 Å.", "Formation energy: −3.482 eV per atom, from fcc Sr (space group Fm-3m, ferromagnetic in the lowest state that our search found in r²SCANh, unlike the real metal; the moments lower it by about 15 meV per atom), hcp Y (space group P6_3/mmc, ferromagnetic in the lowest state that our search found in r²SCANh, unlike the real metal; the moments lower it by about 75 meV per atom), bcc Ta (space group Im-3m) and O₂ molecules.", "Magnetism: no moments.", "r²SCAN had relaxed the crystal to 14.09 Å³ per atom.", "Band gap (r²SCANh): 5.31 eV, indirect, from a point near k = (0.16, 0, 0) to Γ. At their nearest, the two edges' k-points lie 0.22 Å⁻¹ apart. The least direct gap is 5.34 eV, at Γ. On this structure r²SCAN's gap is 4.45 eV, and its least direct gap is 4.48 eV. Here k is in the reciprocal axes of the conventional cell."]}, "run_times": {"this_calculation": ["r²SCAN single point, 2 runs (20 atoms): 8 s (12 k-points) and 23 s (36 k-points, spin-polarised) on 4 vCPUs (Intel Xeon).", "r²SCAN single point, 2 runs (20 atoms, 150 k-points): 6 to 7 s each on 16 vCPUs (AMD EPYC).", "r²SCAN relaxation (20 atoms, 36 k-points, 4 steps): 6 s on 16 vCPUs (AMD EPYC).", "r²SCANh relaxation (20 atoms, 12 k-points, 4 steps): 31 s on 16 vCPUs (AMD EPYC).", "r²SCAN single point with band energies, 2 runs (20 atoms, 36 k-points): 7 s (bands at 50 k-points) and 22 s (bands at 96 k-points) on 16 vCPUs (AMD EPYC).", "r²SCAN single point with band energies (20 atoms, 36 k-points, bands at 10 k-points): 15 s on 4 vCPUs (Intel Xeon).", "r²SCANh single point with band energies (20 atoms, 24 k-points, bands at 4 k-points): 23 s on 16 vCPUs (Intel Xeon).", "Together these used 30 vCPU-minutes."]}}